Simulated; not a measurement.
{"formula": "NaGaPo2", "space_group": "I4/mcm", "property": "optical response and colour of a metal", "method": {"name": "r²SCAN+rVV10", "program": "dft", "known_error": "In our tests on 21 metals, its reflectance near 633 nm missed the measured one by 4 percentage points in the median, but by 19 to 28 in copper, TiN and AuAl₂, and in an earlier test by 38 in VN."}, "notes": ["The spectrum is that of independent particles, without local fields or spin–orbit coupling. The free electrons' damping isn't calculated, but taken as 0.1 eV. The transitions between bands are smeared by 0.1 eV, and their lifetimes, which would smooth peaks and dips, are left out.", "A reflectance is a flat surface's at normal incidence, and the colour is that of its mirror reflection in daylight. They and ε are means over polarisations. The film is free-standing and has that mean ε, and the sunlight is AM1.5G. The sphere is far smaller than the wavelength, and a value for a range is a mean over photon energy.", "The remaining notes are on the crystal's structure and ground state.", "Rough estimates, from structures that learned potentials relaxed, put some other structures of this formula higher, and DFT didn't calculate them.", "Nearly all the compounds of Po from which the hull is built are copies of like elements' compounds, so a missing competing phase is likelier than usual."], "caution": "Some of these results are doubtful; see the notes after them.", "structure": {"cell": {"a": 8.357, "c": 6.978}, "sites": [["Na", "4a", 0, 0, 0.25], ["Ga", "4b", 0, 0.5, 0.25], ["Po", "8h", 0.1798, 0.6798, 0]], "relaxed_in": "r²SCAN+rVV10", "starting_structure": "a guess, made by putting other elements into another crystal's structure, with its cell estimated from like compounds, by learned potentials and a fit to DFT's volumes"}, "values": {"unscreened_plasma_energy_of_free_electrons_eV": null, "polarisation_of_plasmon_and_onset": "none, as they are those of the mean ε", "lowest_plasmon_eV": null, "interband_onset_eV": 1.34, "reflectance_percent": {"450 nm": 39, "550 nm": 41, "633 nm": 43, "650 nm": 43}, "permittivity_at_633_nm": {"ε1": 16, "ε2": 13}, "interband_ε2": {"0.5 eV": 0.03, "0.75 eV": 0.04, "1 eV": 0.08, "1.25 eV": 0.41, "1.5 eV": 4.9, "2 eV": 14, "3 eV": 12, "5 eV": 10}, "colour_CIELAB": {"L*": 70, "a*": 1, "b*": 3, "C*": 3}, "sunlight_absorbed_by_an_opaque_piece_percent": 61, "daylight_through_a_10_nm_film_percent": 28, "width_of_hyperbolic_range_eV": 0.0, "absorption_of_a_small_sphere_in_water_um2_per_um3": {"400 to 700 nm": 11, "700 to 1350 nm": 1.1}, "mean_interband_ε2_from_800_to_2500_nm": 0.8}, "ground_state": {"method": "r²SCAN+rVV10", "program": "dft", "energy_above_hull_meV_per_atom": 0, "magnetic_order": "none"}, "notes_on_the_results": {"notes": ["In this method it is a semimetal, whose few free carriers depend on how the Fermi level is smeared. Their plasma energy comes out about 0.3 eV, which is too rough to count as a value, and the plasmon gets none either.", "Up to 8 eV, the mean ε₂ of the transitions between bands has local peaks of 15 at 2.2 eV and 13 at 4.0 eV. It first reaches 1 at 1.34 eV.", "At 633 nm, by axis, ε is 10 + 11i across c and 29 + 18i along c. Depending on the polarisation, it reflects 38% across c and 51% along c, a contrast of 13 points.", "Between 0.5 and 5 eV, a small sphere of it in water absorbs with its most prominent peak at 3.44 eV, where its cross-section for each volume is 22 μm² per μm³ and ε is −0.90 + 9.0i for the polarisation that absorbs most. By 5 eV that cross-section has risen further, to 46. The sphere's plasmon needs ε₁ near −3.5 and a small ε₂.", "From 3.94 eV to 4.70 eV, ε₁ is negative for one polarisation and positive for another, and that is the widest of several such stretches. But to count as hyperbolic it has to be larger in size than ε₂ in both, and no such range is 0.05 eV wide. Within that stretch it comes nearest at 4.24 eV, where ε is 3.6 + 9.8i across c and −1.9 + 11i along c.", "The remaining notes are on the crystal's structure and ground state.", "The ground state's bands, in r²SCAN+rVV10, touch or overlap only slightly, and that functional can close a real gap.", "Spin–orbit coupling takes the ground state's density of states at the Fermi level from 0.01 to 0.06 per eV per atom."]}, "run_times": {"this_property": ["r²SCAN+rVV10 single point with independent-particle optics (8 atoms, 5×5×5 k-mesh, 66 empty bands, k·p interpolation between the k-points): 20 min on 4 vCPUs (Intel Xeon)."]}}